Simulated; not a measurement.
{"fragment": "SiH3", "formula": "SiH3", "covered_by": "Cl*, 7 in the cell, or 7.2 a nm²", "face": "CsCl-type RuSi(110)", "about": "Part of a network of reactions for the thermal atomic layer deposition of RuSi on itself. The slab was cut from the crystal at rev-vdW-DF2's lattice (a = 2.931 Å), and is 6.3 Å thick, with its lowest 50% of atoms held and Ru and Si outermost. In rev-vdW-DF2 it had the lowest surface energy of 8 endings of 5 low-index faces that aren't polar, each in its smallest cell, at chemical potentials midway between those of the film's equilibria with its two neighbouring solids. In rev-vdW-DF2's tests of this slab with Cl, CO and an adatom, a finer k-mesh than the energies' moved an energy of adsorption by up to 0.03 eV (1.5%), a wider cell (where the site was the same) by 0.02 eV (1.1%), and more held layers by 0.04 eV (2.2%), where the percentages are of those energies' mean size. The film is taken to be this form of the crystal, though it may grow in another, or be amorphous.", "method": "Plane-wave PAW DFT in our DFT code. rev-vdW-DF2 made the structures and vibrations, from starts that learned potentials proposed, and r²SCAN+rVV10, optB88-vdW and RPBE are single points on those structures. optB88-vdW is close kin to rev-vdW-DF2, so their agreement shows little. RPBE has no dispersion, so it binds large fragments too weakly, to the slab and to each other. A star marks what is adsorbed. Energies are electronic, with no zero-point energy unless they say so. PET-MAD ran with D3 dispersion. The slab is Ru32Si32, with its lowest 32 atoms held, in a cell of 0.97 nm² by 22.5 Å, with a dipole correction. Its k-mesh is 2×2 shifted for structures and 3×3 for energies, which are extrapolated from a Gaussian smearing of 0.2 eV. Each energy had a search for lower electronic states. rev-vdW-DF2's also tested for a magnet, and the other methods have spin only where it found one. In a bond or a structure the slab's atoms are marked (s) and the layer's (l), and z is from the slab's highest atom under the layer alone. Atoms count as bonded within 1.22 times the sum of their covalent radii plus 0.1 Å, and hollows of different stacking aren't told apart. Wavenumbers are with the slab held still, so by the reduced mass the stretch of a bond to one of its atoms is too low, by up to about half where that atom is much the lighter. The layer is held still too, so the stretch of a heavy atom's bond to one of its light atoms can be several times too low. The layer's copies are spectators, and whatever the equation names is added to them. Every structure has that same count, which stay whole on the slab but are arranged anew, and its energy is taken against the layer alone, as its own search arranged it, which needn't be the lowest way. What is added can squeeze the spectators into the rest of a small cell, which can cost more than on a wide face at this coverage. Only a metal atom that is added, bare or in a complex, may bond to spectators, and not if one of its ligands is their like. Any other bond to one counts as another species, and so as another step. Whether such a layer would form, or last at a process's temperature, isn't tested here.", "the_layer_alone_in_rev-vdW-DF2": {"copies_by_their_bonds": {"Cl to 1 Ru and 1 Si": 4, "Cl to 1 Ru": 1, "Cl to 2 Ru and 1 Si": 1, "Cl to 1 Si": 1}}, "known_errors": ["Against 9 binding energies of H, O and small molecules on Ru, Rh and Ir, derived from measurements, the mean absolute error was 0.33 eV (29% of the mean size) in rev-vdW-DF2, 0.49 (43%) in r²SCAN+rVV10, 0.33 (29%) in optB88-vdW and 0.29 (25%) in RPBE. In rev-vdW-DF2, all of them were too strong. RPBE's error is mostly that of NH₃ and two alkanes, which it binds too weakly or not at all. In rev-vdW-DF2, 7 differences between them of over 0.2 eV (0.61 on average) were 25% off, and 100% had the right sign. So rev-vdW-DF2 missed our pass mark (0.2 eV and 25%, with differences under 50% off and 85% right in sign). Trends between faces are barely tested. No measured case had a halogen, a precursor or a large ligand, or was on Mo or a compound.", "That check is of clean faces. Among spectators only two values were checked, water's binding among O on Ru and CO's barrier to burning among O on Rh (with 0.44 of a layer, against the measured 0.5), and the mean absolute error was 0.18 eV (20% of the mean size) in rev-vdW-DF2, 0.33 (37%) in r²SCAN+rVV10, 0.18 (21%) in optB88-vdW and 0.27 (30%) in RPBE. These are too few for a pass.", "A lower arrangement may exist. A fragment that is no step's reactant has seldom had such a start.", "Of 161 random states and tops on covered faces, a search twice as long from another seed found one lower by over 0.1 eV for 29 (18%), by 1.12 eV at most, and only a higher one for 25. It found one for 1 of the 2 that had none.", "In 14 random cases with no spin in the narrower cells, VASP's r²SCAN+rVV10 gave the saddles' heights over their two ends within 0.008 eV of this program's on average (1.0% of their mean size), and 0.04 eV at worst."], "search": "The learned potential PET-MAD relaxed 128 starts, and then 64 changes to the lowest. Some were set aside, as it bonded to a spectator (24 starts); a spectator rose out of contact with the slab (10 starts). Another learned potential relaxed the lowest again. DFT relaxed 5 of the proposed structures.", "reaction": "SiH4(g) → SiH3* + 0.5 H2(g)", "its_energy_eV": {"covered": {"rev-vdW-DF2": -0.81, "r²SCAN+rVV10": -0.87, "optB88-vdW": -0.81, "RPBE": -0.09, "range": "0.78 eV, 121% of their mean size (0.06 eV without RPBE)", "signs": "agree"}, "clean": {"rev-vdW-DF2": -1.34, "r²SCAN+rVV10": -1.46, "optB88-vdW": -1.2, "RPBE": -0.82}}, "rise_from_the_clean_face_eV": {"rev-vdW-DF2": 0.53, "r²SCAN+rVV10": 0.59, "optB88-vdW": 0.39, "RPBE": 0.73, "range": "0.34 eV, 61% of their mean size (0.20 eV without RPBE)", "signs": "agree"}, "in_rev-vdW-DF2": {"bonded": "Si to 2 Ru and 1 Si; H to 1 Ru", "bonded_on_the_clean_face": "Si to 2 Ru; H to 1 Ru", "bonds_to_the_slab_Å": {"Si1–Ru(s)": [2.43, 2.51], "Si1–Si(s)": [2.7], "H4–Ru(s)": [1.7]}, "own_bonds_Å": {"Si1–H2": 1.49, "Si1–H3": 1.49, "Si1–H4": 1.73}, "bader_charge_e": 0.31, "bader_charges_e": {"Si1": 1.92, "H2": -0.6, "H3": -0.62, "H4": -0.39}, "work_function_eV": {"the_layer_alone": 5.92, "with_it": 5.62}, "wavenumbers_cm-1": "144 210 300 465 497 609 678 928 1064 1688 2136 2167", "to_the_nearest_spectators_Å": ["H4–Cl(l) 2.82", "Si1–Cl(l) 3.29", "H3–Cl(l) 3.44"], "structure_Å": "Si1 0.00 0.00 1.43; H2 -0.66 0.84 2.48; H3 1.00 -0.88 2.09; H4 -1.36 -1.05 1.20; Si(s) 1.39 -0.88 -0.71; Ru(s) -1.29 -0.95 -0.50; Ru(s) 0.54 1.35 -0.52; Cl(l) -4.02 -0.88 2.11; Cl(l) 0.35 3.26 1.19; Cl(l) 3.59 -3.05 1.41"}, "run_times": ["a search for a fragment's layers with the learned potential PET-MAD (80 atoms): 1,948 s on 16 vCPUs (AMD EPYC).", "anneals by molecular dynamics, and relaxations with a learned potential, and not DFT (71 atoms): 162 s on one shared H100.", "relaxations with a learned potential, and not DFT, 2 runs (71 to 75 atoms): 1 to 2 s each on one shared H100.", "rev-vdW-DF2 relaxation of a slab in our DFT code, 10 runs (71 to 75 atoms): 46 to 200 s each on 16 vCPUs (AMD EPYC, Intel Xeon).", "rev-vdW-DF2 single point on a slab in our DFT code, with a search for lower electronic states, 3 runs (71 to 75 atoms): 15 to 271 s each on 16 vCPUs (AMD EPYC, Intel Xeon).", "a search for a fragment's poses with the learned potential PET-MAD (68 atoms): 108 s on 16 vCPUs (AMD EPYC).", "a search for a fragment's poses among spectators with the learned potential PET-MAD (75 atoms): 589 s on 16 vCPUs (Intel Xeon).", "r²SCAN+rVV10 single point on a slab in our DFT code, with a search for lower electronic states, 2 runs (71 to 75 atoms): 106 to 141 s each on 16 vCPUs (AMD EPYC, Intel Xeon).", "optB88-vdW single point on a slab in our DFT code, with a search for lower electronic states, 2 runs (71 to 75 atoms): 34 to 42 s each on 16 vCPUs (AMD EPYC).", "RPBE single point on a slab in our DFT code, with a search for lower electronic states, 2 runs (71 to 75 atoms): 32 to 41 s each on 16 vCPUs (AMD EPYC, Intel Xeon).", "rev-vdW-DF2 force constants of an adsorbate by finite differences in our DFT code (75 atoms): 176 s on 16 vCPUs (AMD EPYC)."]}